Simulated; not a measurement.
{"formula": "Hf2Ti4In2C", "space_group": "Immm", "property": "electric field gradients and quadrupole couplings", "method": {"name": "r²SCAN", "program": "dft", "known_error": "In our tests on 74 crystals, none a known magnet or with a U, 83 quadrupole couplings lay typically 10% from the measured ones, but small ones can be far off, and in four salts with nearly degenerate d orbitals Fe's Mössbauer splittings were mostly 1.6 to 3 times too large."}, "notes": ["The gradients are for atoms at rest. Vzz is the tensor's principal value of largest size. A coupling is the size of eQVzz/h, for the isotope's tabulated quadrupole moment Q (Stone, IAEA, INDC(NDS)-0833, 2021).", "Spin–orbit coupling is left out, which can move the gradients at and beside Hf and In. In our tests it moved some heavy elements' by next to nothing, and Bi's in Bi₂Se₃ by over half.", "The gradients are those of the magnetic state, whose order, uneven filling of the orbitals or slight distortion can give a site a gradient or an asymmetry that the structure's symmetry forbids. Where it makes a site's atoms differ, the largest is given. An NQR line leaves out the hyperfine field of that order, which would split it."], "caution": "Some of these results are doubtful; see the notes after them.", "structure": {"cell": {"a": 6.238, "b": 6.254, "c": 8.153}, "sites": [["Hf", "4i", 0, 0, 0.2773], ["Ti", "8n", 0.2242, 0.2521, 0], ["In", "4j", 0.5, 0, 0.2366], ["C", "2a", 0, 0, 0]], "relaxed_in": "r²SCAN", "starting_structure": "a calculated one from the Alexandria database"}, "values": {"sites": {"Hf": {"Vzz_1e21_V_per_m2": -36.5, "asymmetry": 0.11, "isotope": "177Hf", "quadrupole_coupling_size_MHz": 2978, "highest_NQR_line_MHz": 637}, "Ti": {"Vzz_1e21_V_per_m2": -9.26, "asymmetry": 0.17, "isotope": "49Ti", "quadrupole_coupling_size_MHz": 55.3, "highest_NQR_line_MHz": 11.8}, "In": {"Vzz_1e21_V_per_m2": 1.6, "asymmetry": 0.41, "Vzz_axis": "along c", "isotope": "115In", "quadrupole_coupling_size_MHz": 29.9, "highest_NQR_line_MHz": 4.91}, "C": {"Vzz_1e21_V_per_m2": -0.54, "asymmetry": 0.98}}}, "ground_state": {"method": "r²SCAN", "program": "dft", "energy_above_hull_meV_per_atom": 62, "magnetic_order": "antiferromagnetic"}, "notes_on_the_results": {"notes": ["By Löwdin's projections, In's p orbital along the axis of Vzz holds 0.91 electrons, and the two across it 0.95 each on average. These counts move charge from anions to cations, so they compare only between sites with like neighbours, and to about 0.03 electron. In our tests an imbalance of under 0.2 electron followed the gradient poorly.", "At Hf, Ti and C, a coarser mesh of k-points may change the gradient by up to a quarter, or by 0.04 × 10²¹ V/m² where it is small.", "Where the asymmetry is near 1, Vzz's sign and axis say little.", "The remaining notes are on the crystal's structure and ground state.", "The crystal's relaxation began in space group I4/mmm with 9 atoms in the primitive cell, and didn't keep that symmetry.", "DFT often gives a metal weak moments that the real one lacks, so this one's may not be real."]}, "run_times": {"this_property": ["r²SCAN single point with electric field gradients, 2 runs (9 atoms, spin-polarised): 70 s (1,152 k-points) and 4.1 min (14×14×14 k-mesh) on 16 vCPUs (AMD EPYC).", "r²SCAN single point (9 atoms, 8×8×8 k-mesh, spin-polarised): 72 s on 16 vCPUs (AMD EPYC).", "Together these used 1.7 vCPU-hours."]}}